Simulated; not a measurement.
{"material": "amorphous SiO₂/largely crystalline HfO₂ with an oxide layer of 75% Ho and 25% Nb", "family": "dipole layers between amorphous silica and largely crystalline hafnia", "design": {"dopant": "Nb", "codopant": "Ho", "share": 75}, "added_cations_1e14_per_cm2": {"Ho": 5.44, "Nb": 1.81}, "method": "Learned potentials made this structure. NEP89 quenched the two films, and PET-MAD relaxed them, and then, with every mass set to 25 u, melted the middle of the stack at 5000 K, held it at 3200 K for 4.5 ps, cooled it to 1400 K in 9 ps and then to 100 K, and relaxed it. r²SCAN in our DFT code at 500 eV (PAW, Γ point, dipole correction) then relaxed it for up to 12 steps, towards 0.12 eV/Å. Atoms tagged 0 stayed where the potentials put them, and those tagged 2 moved as one body. The undoped stacks' and crystalline oxides' values were calculated beforehand in our DFT code, with the same PAW files. A threshold shift is the vacuum step of a blank, which is the same stack with a layer of HfO₂, less this stack's. The learned potential is poor for open 4f shells, so it melted Y in place of Ho, and only the DFT relaxation tells the two apart. There Ho is trivalent, with its 4f electrons held in the core, so their levels are left out of the gap.", "check_against_measurements": "This method missed its check: for six elements, differences between mean shifts were 0.32 V off, where 0.25 was allowed and predicting no change gives 0.44. That supports a large change's direction, and not its size. The other quantities are unchecked. No measured shift was compared for Ho. No measured shift was compared for Nb.", "limits": "There is no silicon channel, gate metal or fixed charge, and the layer was put at the interface by hand. The potentials have no explicit long-range electrostatics. PET-MAD's energies favour large dipoles more than r²SCAN's do, so it probably exaggerates differences between layers. The slab's free faces can set its gap. The melt's height is fixed by an assumed volume for each oxide, which the added thickness mostly repeats.", "note": "This is one small glass. Its step scatters from glass to glass by 0.6 to 1.2 V, depending on the layer, so only the mean of many is a prediction. A state's shares are as our DFT code divides it among the atoms, and another division would give other shares.", "caution": "Some of these results are doubtful; see the notes after them.", "zero_of_the_shifts": "The blank only adds HfO₂ to HfO₂, which should shift nothing, yet its vacuum step lies 0.26 ± 0.05 V from that of the stack with no layer, for an unknown cause. So the zero of these shifts is unsure by about that much, and those from the blank were mostly more negative than the measured ones.", "threshold_shift_of_all_cells_V": {"mean": -0.393, "standard_error": 0.077, "cells": 127, "mean_from_the_stack_with_no_layer": -0.137}, "r2SCAN": {"vacuum_step_hafnia_less_silica_eV": -1.564, "slab_gap_eV": 3.896, "highest_filled_state_shares": {"O": 0.95, "Si": 0.0, "Hf": 0.05, "Nb": 0.0, "Ho": 0.0}, "lowest_empty_state_shares": {"O": 0.35, "Si": 0.0, "Hf": 0.1, "Nb": 0.51, "Ho": 0.03}, "threshold_shift_V": 0.142, "largest_force_left_eV_per_angstrom": 0.479, "dopants": {"Ho": {"effective_coordination_number": 5.21, "oxygen_bond_angstrom": 2.242, "share_of_its_oxygens_on_Si": 0.5, "share_of_its_oxygens_on_Hf": 0.63}, "Nb": {"effective_coordination_number": 4.68, "oxygen_bond_angstrom": 1.919, "share_of_its_oxygens_on_Si": 0.1, "share_of_its_oxygens_on_Hf": 0.8}}, "Si_O_Si_bridges": 41, "oxygens_on_one_Si": 15, "O_O_bonds": 0}, "structure_from_the_learned_potentials": {"cell_angstrom": [10.5, 10.5, 29.0], "elements": "O O Si O O O O O O Si Si O Si Si Si O O O Si O O O Si O O O Si Si O O Si O O O Si O Si O O Si O O O O O Si O Si O Si Si O O Si Si Si O O O O O Si O O O O Si Si O O O O Hf Hf O Hf O O Hf O Hf O O Hf Hf O Hf O Hf O O O O O O Hf O O O O O Hf O Hf O O Hf Hf O O Hf O O O O O O O O O Hf O O O O Hf O O Hf Hf Hf O O Hf O Hf Hf O O O O O Hf O Nb O O Ho O O Ho O O Ho O O Ho O O O O Ho Nb O O Ho", "tags": "1000010001111101010001000001111010010001110111011001110010010001001010101112121211112221212222111111221111212121222121221211221211112222222211221111111111111111111111", "positions_angstrom": [[5.185, 4.322, 10.068], [2.27, 1.735, 8.298], [4.449, 5.534, 6.101], [8.019, 7.15, 5.108], [8.524, 3.012, 6.333], [10.462, 4.997, 10.438], [5.318, 6.712, 5.36], [0.569, 9.319, 8.548], [6.514, 10.289, 7.598], [3.269, 10.396, 10.27], [2.584, 6.173, 12.295], [5.955, 8.426, 9.661], [7.142, 7.794, 14.853], [2.766, 9.159, 12.916], [6.81, 8.898, 8.416], [1.085, 2.907, 14.619], [5.598, 1.404, 5.735], [8.332, 9.09, 9.028], [6.651, 0.181, 6.0], [6.735, 7.722, 7.306], [9.37, 0.597, 7.752], [4.063, 10.2, 13.201], [8.494, 4.187, 7.445], [1.124, 5.967, 8.224], [9.398, 8.479, 6.799], [2.342, 7.92, 7.077], [1.857, 1.486, 6.71], [9.806, 3.498, 10.091], [4.814, 10.471, 10.723], [6.471, 4.444, 12.355], [10.308, 2.156, 15.283], [7.057, 4.287, 8.146], [8.662, 3.393, 11.204], [2.818, 5.676, 6.007], [5.484, 4.293, 8.49], [2.792, 1.436, 10.648], [4.62, 2.615, 6.233], [8.17, 0.663, 5.564], [8.886, 5.684, 7.029], [6.433, 7.771, 11.078], [3.131, 7.586, 12.921], [5.328, 6.627, 11.314], [1.88, 10.378, 6.479], [6.227, 8.899, 12.235], [7.456, 6.418, 14.035], [1.406, 5.394, 9.716], [4.791, 5.529, 7.696], [1.93, 2.413, 9.709], [7.886, 7.125, 11.114], [1.972, 9.331, 7.712], [1.638, 6.504, 6.757], [9.782, 2.914, 16.648], [1.775, 9.646, 14.113], [5.208, 5.04, 11.544], [9.27, 1.555, 6.429], [6.573, 7.714, 5.686], [2.135, 6.412, 10.722], [0.367, 1.914, 6.152], [4.869, 4.063, 5.501], [6.312, 1.017, 12.713], [4.868, 2.918, 7.835], [9.285, 6.987, 6.147], [3.149, 9.836, 8.704], [8.883, 4.274, 14.109], [9.59, 3.572, 8.473], [6.321, 9.27, 5.214], [5.432, 10.308, 12.223], [9.541, 9.507, 8.055], [2.402, 9.501, 11.347], [3.066, 2.214, 5.913], [2.257, 4.002, 9.63], [0.346, 6.641, 5.755], [5.053, 4.238, 19.761], [3.269, 1.699, 18.621], [10.257, 8.69, 16.921], [3.269, 0.69, 22.355], [6.981, 0.305, 20.131], [8.519, 9.782, 21.876], [3.158, 6.62, 17.745], [6.768, 7.377, 23.889], [6.61, 1.318, 18.486], [2.328, 8.443, 18.299], [10.221, 5.691, 20.174], [1.594, 9.209, 16.356], [10.269, 5.938, 22.366], [3.265, 4.564, 23.84], [8.522, 3.273, 23.462], [9.977, 6.043, 16.177], [5.02, 8.525, 23.46], [4.507, 2.919, 14.495], [1.52, 7.054, 22.074], [5.018, 1.808, 22.069], [5.019, 7.056, 22.071], [3.267, 9.814, 23.823], [8.165, 8.218, 18.704], [8.764, 9.748, 19.784], [1.637, 2.999, 18.319], [10.021, 3.142, 19.644], [0.436, 0.724, 15.924], [6.518, 4.04, 16.086], [10.267, 7.376, 23.889], [3.269, 5.937, 22.366], [10.415, 0.482, 20.143], [1.526, 4.477, 19.747], [7.307, 7.048, 16.327], [8.682, 0.666, 18.173], [6.768, 5.94, 22.363], [0.006, 1.793, 18.255], [10.273, 2.123, 23.882], [1.315, 5.73, 13.183], [8.519, 8.528, 23.461], [5.068, 2.792, 18.126], [8.524, 4.532, 21.883], [1.523, 1.808, 22.064], [1.514, 9.78, 21.876], [1.308, 5.812, 18.15], [6.771, 9.82, 23.832], [4.847, 8.033, 17.641], [5.024, 9.781, 21.877], [10.274, 4.566, 23.84], [1.573, 9.637, 19.766], [3.269, 2.12, 23.889], [4.872, 5.419, 18.147], [1.572, 0.37, 18.114], [5.015, 4.53, 21.883], [5.018, 3.273, 23.464], [6.706, 5.638, 20.246], [6.77, 4.567, 23.834], [9.982, 6.979, 18.151], [8.176, 5.212, 15.709], [8.501, 4.407, 19.829], [3.181, 5.746, 20.061], [8.518, 7.057, 22.072], [10.271, 0.689, 22.356], [6.769, 2.126, 23.885], [1.519, 8.524, 23.46], [6.769, 0.691, 22.357], [3.272, 7.374, 23.892], [10.268, 9.818, 23.831], [8.52, 1.808, 22.069], [10.434, 8.409, 19.695], [2.222, 7.342, 16.024], [1.522, 3.272, 23.462], [1.519, 4.528, 21.881], [5.105, 9.604, 16.625], [3.333, 5.011, 16.18], [3.474, 10.157, 15.989], [1.266, 5.246, 15.25], [9.027, 1.553, 14.478], [3.336, 2.15, 16.545], [8.62, 5.55, 12.257], [8.434, 5.494, 18.117], [5.721, 8.598, 15.083], [6.57, 6.845, 18.37], [4.858, 0.265, 18.266], [6.967, 3.082, 19.598], [2.849, 1.406, 14.593], [8.256, 8.872, 14.52], [6.681, 0.26, 16.586], [3.357, 3.184, 20.04], [3.737, 4.991, 12.292], [8.807, 10.251, 15.932], [4.628, 3.617, 16.18], [0.4, 2.317, 10.247], [3.056, 0.472, 20.247], [7.588, 2.626, 13.069]]}, "structure_after_r2SCAN": {"cell_angstrom": [10.5, 10.5, 29.0], "elements": "O O Si O O O O O O Si Si O Si Si Si O O O Si O O O Si O O O Si Si O O Si O O O Si O Si O O Si O O O O O Si O Si O Si Si O O Si Si Si O O O O O Si O O O O Si Si O O O O Hf Hf O Hf O O Hf O Hf O O Hf Hf O Hf O Hf O O O O O O Hf O O O O O Hf O Hf O O Hf Hf O O Hf O O O O O O O O O Hf O O O O Hf O O Hf Hf Hf O O Hf O Hf Hf O O O O O Hf O Nb O O Ho O O Ho O O Ho O O Ho O O O O Ho Nb O O Ho", "tags": "1000010001111101010001000001111010010001110111011001110010010001001010101112121211112221212222111111221111212121222121221211221211112222222211221111111111111111111111", "positions_angstrom": [[5.213, 4.316, 10.066], [2.27, 1.735, 8.298], [4.449, 5.534, 6.101], [8.019, 7.15, 5.108], [8.524, 3.012, 6.333], [10.55, 4.953, 10.418], [5.318, 6.712, 5.36], [0.569, 9.319, 8.548], [6.514, 10.289, 7.598], [3.36, 10.423, 10.218], [2.671, 6.184, 12.206], [5.984, 8.327, 9.632], [7.559, 7.558, 14.68], [2.934, 9.15, 12.789], [6.81, 8.898, 8.416], [1.329, 2.998, 14.292], [5.598, 1.404, 5.735], [8.33, 9.097, 9.031], [6.651, 0.181, 6.0], [6.735, 7.722, 7.306], [9.37, 0.597, 7.752], [4.242, 10.16, 13.048], [8.494, 4.187, 7.445], [1.124, 5.967, 8.224], [9.398, 8.479, 6.799], [2.342, 7.92, 7.077], [1.857, 1.486, 6.71], [9.838, 3.454, 10.08], [4.928, 10.476, 10.593], [6.55, 4.457, 12.346], [10.303, 2.545, 14.816], [7.057, 4.287, 8.146], [8.694, 3.399, 11.184], [2.818, 5.676, 6.007], [5.484, 4.293, 8.49], [2.885, 1.456, 10.636], [4.62, 2.615, 6.233], [8.17, 0.663, 5.564], [8.886, 5.684, 7.029], [6.556, 7.674, 11.013], [3.256, 7.583, 12.823], [5.401, 6.61, 11.337], [1.88, 10.378, 6.479], [6.417, 8.878, 12.092], [7.937, 6.162, 13.917], [1.473, 5.378, 9.685], [4.791, 5.529, 7.696], [1.983, 2.416, 9.711], [7.974, 6.955, 11.036], [1.972, 9.331, 7.712], [1.638, 6.504, 6.757], [9.919, 3.2, 16.341], [1.946, 9.67, 13.988], [5.284, 5.023, 11.541], [9.27, 1.555, 6.429], [6.573, 7.714, 5.686], [2.24, 6.42, 10.635], [0.367, 1.914, 6.152], [4.869, 4.063, 5.501], [6.51, 0.962, 12.547], [4.868, 2.918, 7.835], [9.285, 6.987, 6.147], [3.149, 9.836, 8.704], [9.435, 3.983, 14.042], [9.59, 3.572, 8.473], [6.321, 9.27, 5.214], [5.61, 10.275, 12.063], [9.541, 9.507, 8.055], [2.495, 9.513, 11.27], [3.066, 2.214, 5.913], [2.327, 3.995, 9.605], [0.346, 6.641, 5.755], [5.513, 4.112, 19.34], [3.688, 1.579, 18.223], [10.677, 8.719, 16.631], [3.71, 0.584, 21.939], [7.413, 0.226, 19.726], [8.959, 9.675, 21.46], [3.614, 6.459, 17.459], [7.208, 7.27, 23.474], [7.024, 1.199, 18.056], [2.721, 8.255, 18.02], [10.646, 5.614, 19.778], [2.035, 9.015, 16.073], [10.709, 5.831, 21.95], [3.705, 4.457, 23.424], [8.962, 3.166, 23.047], [10.339, 6.111, 15.909], [5.46, 8.418, 23.044], [4.83, 2.765, 14.119], [1.96, 6.947, 21.658], [5.458, 1.702, 21.653], [5.46, 6.949, 21.656], [3.707, 9.707, 23.407], [8.603, 8.14, 18.344], [9.207, 9.706, 19.366], [2.048, 2.868, 17.89], [10.484, 3.08, 19.198], [0.586, 1.123, 15.689], [6.933, 3.712, 15.542], [10.708, 7.269, 23.473], [3.709, 5.83, 21.95], [10.852, 0.43, 19.7], [1.907, 4.326, 19.313], [7.602, 6.8, 16.14], [9.074, 0.598, 17.74], [7.208, 5.834, 21.947], [0.42, 1.698, 17.717], [10.713, 2.017, 23.467], [1.378, 5.789, 13.067], [8.959, 8.421, 23.045], [5.483, 2.678, 17.705], [8.964, 4.426, 21.467], [1.963, 1.701, 21.648], [1.955, 9.673, 21.46], [1.712, 5.639, 17.732], [7.212, 9.713, 23.416], [5.227, 7.948, 17.362], [5.465, 9.674, 21.461], [10.714, 4.459, 23.424], [1.984, 9.553, 19.368], [3.709, 2.014, 23.474], [5.39, 5.302, 17.748], [2.0, 0.239, 17.663], [5.455, 4.423, 21.468], [5.459, 3.166, 23.048], [7.132, 5.505, 19.875], [7.21, 4.46, 23.418], [10.39, 6.928, 17.861], [8.653, 4.998, 15.647], [8.94, 4.265, 19.445], [3.607, 5.655, 19.598], [8.958, 6.95, 21.656], [10.711, 0.582, 21.94], [7.209, 2.02, 23.47], [1.96, 8.417, 23.045], [7.209, 0.584, 21.942], [3.712, 7.267, 23.476], [10.709, 9.711, 23.415], [8.961, 1.701, 21.654], [10.84, 8.347, 19.384], [2.645, 7.198, 15.726], [1.962, 3.166, 23.046], [1.96, 4.422, 21.465], [5.482, 9.466, 16.249], [3.733, 4.881, 15.86], [3.853, 10.049, 15.667], [1.594, 5.179, 15.078], [9.143, 1.527, 14.19], [3.7, 2.062, 16.174], [8.894, 5.425, 12.127], [8.827, 5.437, 17.825], [6.117, 8.361, 14.809], [6.948, 6.841, 18.153], [5.284, 0.168, 17.887], [7.395, 2.975, 19.164], [2.936, 1.417, 14.333], [8.671, 8.631, 14.354], [7.075, 0.105, 16.181], [3.78, 3.095, 19.608], [3.799, 4.984, 12.272], [9.223, 10.251, 15.508], [5.0, 3.489, 15.795], [0.457, 2.3, 10.246], [3.479, 0.367, 19.839], [7.403, 2.675, 13.239]]}, "notes_on_the_results": {"known_limit": "Where our DFT code holds a lanthanide's 4f shell in the core, it uses pslibrary's PAW files with an added f projector. That projector was set by agreement with VASP, so a repeat in VASP isn't wholly independent. "}, "run_times": ["melt and quench of 2 cells with the learned potential PET-MAD, 64 runs (166 atoms): 2,017 to 4,886 s each on 4 vCPUs (AMD EPYC, Intel Xeon).", "r²SCAN relaxation in our DFT code, 128 runs (166 atoms): 128 to 1,450 s each on 16 vCPUs (AMD EPYC, Intel Xeon).", "HSE06 single point in our DFT code, 4 runs (166 atoms): 413 to 630 s each on 16 vCPUs (AMD EPYC)."]}